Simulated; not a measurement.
{"formula": "Mg2Pd5Pt5", "space_group": "C2/m", "property": "Bader charges", "method": {"name": "r²SCAN, with Bader's analysis of the density", "program": "our DFT code", "known_error": "In our tests on over 100 crystals, our DFT code's and VASP's mean charges of an element differed by 0.01 e in the median, and by about 0.3 e at most, in perchlorates, where our DFT code's match a calculation with all the electrons."}, "notes": ["Sites are numbered by element in the order of the structure's list, and are given only where an element's atoms differ by 0.05 e or more.", "A Bader charge is not an oxidation state: in a salt it's usually smaller, and in an alloy it also counts how the atoms share the space.", "Our own script averages the atoms' charges, and gives any maximum of the density on a bond between two like atoms of a non-metal or metalloid to those atoms.", "Electrons between the atoms, as in an electride, count as an atom's unless the density has a maximum there.", "The values leave out spin–orbit coupling."], "values": {"mean_charges_e": {"Mg": 1.62, "Pd": -0.15, "Pt": -0.5}, "charges_of_unlike_sites_e": {"Pd1": 0.1, "Pd2": -0.13, "Pd3": -0.3, "Pt1": -0.77, "Pt2": -0.17, "Pt3": -0.69}, "mean_basin_volumes_Å3": {"Mg": 5.1, "Pd": 15.8, "Pt": 18.5}}, "structure": {"cell": {"a": 11.747, "b": 3.933, "c": 8.761, "beta": 116.11}, "sites": [["Mg", "4i", 0.1578, 0, 0.4999], ["Pd", "2a", 0, 0, 0], ["Pd", "4i", 0.0833, 0, 0.7508], ["Pd", "4i", 0.2486, 0, 0.2549], ["Pt", "2d", 0, 0.5, 0.5], ["Pt", "4i", 0.3333, 0, 0.9997], ["Pt", "4i", 0.4123, 0, 0.7439]], "relaxed_in": "r²SCAN", "starting_structure": "a calculated one from the Alexandria database"}, "ground_state": {"method": "r²SCAN", "program": "our DFT code", "energy_above_hull_meV_per_atom": 63, "magnetic_order": "none"}, "run_times": {"this_property": ["Our DFT code, r²SCAN single point with Bader charges (12 atoms, 525 k-points): 38 s on 16 vCPUs (Intel Xeon)."]}}